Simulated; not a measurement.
{"formula": "PuZn2", "space_group": "Fd-3m", "property": "magnetic ground state among collinear orders", "method": {"name": "r²SCAN", "program": "dft", "known_error": "On compounds of Ce, Yb and the actinides in our tests, it told rightly whether a magnet has a net moment or is an antiferromagnet in 29 of 41, and gave moments to 30 of 43 that have no magnetic order."}, "notes": ["The moments are spins alone, and a site's is that within a sphere whose radius is about 0.4 of its atom's shortest bond.", "The values with spin–orbit coupling rest on a further run, with no atom moved and the spins started along c. All the others leave it out.", "A real form can lie above another if it is made at high pressure or temperature. DFT can also misrank two forms, as r²SCAN puts rutile above anatase, and hcp Co above bcc.", "A partly filled 5f shell has several states in r²SCAN, and a calculation can end in one that is up to 0.1 eV per atom above the lowest, with another gap and another ranking of the magnetic orders. In our tests, r²SCAN's volumes for metals with moments on plutonium ran from 6% too small to 10% too large.", "The moments on plutonium are the spins alone, without the orbital moment, which opposes the spin and is usually as large or larger. The real moments on plutonium, and their order, may be quite different, and in many such metals they vanish. With five 5f electrons plutonium's real moment is about 1 μB at most, and with six it is zero, so a larger spin here doesn't mean a larger real moment.", "The fillings of the 5f orbitals in these states weren't compared, so some of the difference between them may not be a coupling of the spins.", "DFT can miss strong correlation in the 5f bands of plutonium, so the real states at the Fermi level may be quite different.", "r²SCAN can give a metal moments that are too large, or that the real one lacks, and can choose the wrong order."], "caution": "Some of these results are doubtful; see the notes after them.", "values": {"magnetic_order": "antiferromagnetic", "kind_of_order_is_decided_in_this_method": true, "net_moment_μB_per_formula_unit": 0.0, "site_moments_μB": {"Pu": [5.19, -5.19]}, "with_spin_orbit": {"sizes_of_spin_moments_μB": {"Pu": 4.95}}, "without_it_on_the_same_k_points": {"sizes_of_spin_moments_μB": {"Pu": 5.18}}, "list_of_orders": [{"order": "the ground state's order (spins opposed in 1/4 of the Pu–Pu pairs at 3.32 Å)", "energy_meV_per_magnetic_atom": -45}, {"order": "spins opposed in half of the Pu–Pu pairs at 3.32 Å", "energy_meV_per_magnetic_atom": -20}, {"order": "parallel spins", "energy_meV_per_magnetic_atom": 0}, {"order": "spins opposed in 3/4 of the Pu–Pu pairs at 3.32 Å", "energy_meV_per_magnetic_atom": 18.3}, {"order": "spins opposed in all of the Pu–Pu pairs at 3.32 Å", "energy_meV_per_magnetic_atom": 205}]}, "structure": {"origin_choice": 2, "cell": {"a": 7.669}, "sites": [["Pu", "8a", 0.125, 0.125, 0.125], ["Zn", "16d", 0.5, 0.5, 0.5]], "relaxed_in": "r²SCAN", "starting_structure": "a measured one from the Crystallography Open Database"}, "ground_state": {"method": "r²SCAN", "program": "dft", "energy_above_hull_meV_per_atom": 41}, "notes_on_the_results": {"notes": ["By their coarse meshes of k-points, the list's energies can be several meV off.", "The crystal lies 41 meV per atom above another structure of this formula, one built by analogy with a form of SmZn₂, in space group P6/mmm.", "Spins are opposed in 1/4 of the Pu–Pu pairs at 3.32 Å. The spins form (111) layers 1.1 to 3.3 Å apart, two up and two down.", "This is the lowest state found from five collinear starts. The list's distances and energies, per Pu, are from rougher runs with fewer k-points, on the structure relaxed from parallel spins. With the two compared states relaxed and with the full k-points, this state lies 52 meV per Pu below parallel spins.", "In its magnetic order, a distortion strains the crystal by up to 1.2% and shifts atoms by up to 0.04 Å, which is averaged out in the structure that is given.", "Spin–orbit coupling takes the ground state's density of states at the Fermi level from 0.71 to 0.93 per eV per atom. So large a change may come from a sharp peak, and is then unreliable."]}}